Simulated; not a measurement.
{"formula": "RbUH2Br8", "space_group": "P-1", "property": "Bader charges", "method": {"name": "r²SCAN+rVV10, with Bader's analysis of the density", "program": "our DFT code", "known_error": "In our tests on over 100 crystals, our DFT code's and VASP's mean charges of an element differed by 0.01 e in the median, and by about 0.3 e at most, in perchlorates, where our DFT code's match a calculation with all the electrons."}, "notes": ["Sites are numbered by element in the order of the structure's list, and are given only where an element's atoms differ by 0.05 e or more.", "A Bader charge is not an oxidation state: in a salt it's usually smaller, and in an alloy it also counts how the atoms share the space.", "Our own script averages the atoms' charges, and gives any maximum of the density on a bond between two like atoms of a non-metal or metalloid to those atoms.", "The values leave out spin–orbit coupling.", "The remaining notes are on the crystal's structure and ground state.", "A partly filled 5f shell has several states in r²SCAN, and a calculation can end in one that is up to 0.1 eV per atom above the lowest, with another gap and another ranking of the magnetic orders.", "The ground state's moments on uranium are the spins alone, without the orbital moments that spin–orbit coupling brings. The real moments on uranium, and their order, may be quite different, or they may vanish.", "r²SCAN puts the filled 5f levels of uranium too high and the empty ones too low, so the real gap may be much wider than r²SCAN's, as it was by 1.5 to 2 eV in our tests of three dioxides.", "With spin–orbit coupling a gap in r²SCAN+rVV10 is usually too narrow, so it needn't be nearer the real one than the gap without.", "r²SCAN+rVV10 can choose the wrong magnetic order, or give one to a crystal that really has none."], "caution": "The crystal's structure or ground state is in some doubt; see the notes after the results.", "values": {"mean_charges_e": {"Rb": 0.88, "U": 2.26, "H": 0.19, "Br": -0.44}, "charges_of_unlike_sites_e": {"Br1": -0.52, "Br2": -0.48, "Br3": -0.54, "Br4": -0.22}, "mean_basin_volumes_Å3": {"Rb": 29.7, "U": 18.5, "H": 5.5, "Br": 39.2}}, "structure": {"cell": {"a": 6.761, "b": 6.618, "c": 9.464, "alpha": 80.44, "beta": 75.22, "gamma": 78.32}, "sites": [["Rb", "1a", 0, 0, 0], ["U", "1b", 0, 0, 0.5], ["H", "2i", 0.2897, 0.5538, 0.7293], ["Br", "2i", 0.2571, 0.09, 0.6459], ["Br", "2i", 0.2444, 0.6321, 0.4646], ["Br", "2i", 0.2254, 0.1655, 0.2437], ["Br", "2i", 0.2967, 0.4973, 0.8818]], "relaxed_in": "r²SCAN+rVV10", "starting_structure": "a calculated one from the Alexandria database"}, "ground_state": {"method": "r²SCAN+rVV10", "program": "our DFT code", "energy_above_hull_meV_per_atom": 22, "magnetic_order": "ferromagnetic", "kind_of_order_is_decided_in_this_method": false}, "notes_on_the_results": {"notes": ["The basins leave out 6% of the cell, where the density is under 0.001 electrons per bohr³.", "The remaining notes are on the crystal's structure and ground state.", "The crystal's relaxation moved far from the starting structure.", "The magnetic order is undecided, since the lowest states are too close to rank with confidence."]}, "run_times": {"this_property": ["Our DFT code, r²SCAN+rVV10 single point with Bader charges (12 atoms, 112 k-points, spin-polarised): 61 s on 16 vCPUs (Intel Xeon)."]}}